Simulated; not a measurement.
{"formula": "Sr8AuSb5", "space_group": "I-4", "property": "Mössbauer parameters", "of": {"nucleus": "121Sb"}, "method": {"name": "r²SCAN+rVV10", "program": "dft", "known_error": "In our tests its isomer shifts missed 16 measured ones by 0.5 mm/s on average, and its quadrupole couplings missed 83 measured ones of various elements, three of them Sb's, by 10% in the median."}, "notes": ["The parameters are for atoms at rest. Velocities are for the γ ray of 37.13 keV. The coupling is eQVzz, for the ground level's tabulated quadrupole moment Q of −543 mb (Stone, IAEA, INDC(NDS)-0833, 2021). A site's number counts its element's sites in the structure's order.", "The isomer shift is against InSb, from the density at the nucleus by a straight line that is fitted to the measured shifts of 16 sites. In our tests that line put InSb itself at +0.47 mm/s, and not at zero. How well it ranks similar crystals hasn't been tested.", "Spin–orbit coupling is left out, which can move the gradients at and beside Au and Sb. In our tests it moved some heavy elements' by next to nothing, and Bi's in Bi₂Se₃ by over half.", "Where the asymmetry is near 1, the signs and Vzz's axis say little.", "The remaining notes are on the crystal's structure and ground state.", "Without spin–orbit coupling, a narrow gap in r²SCAN+rVV10 of a compound of Sb, Te, Hg or Tl can be too wide as well as too narrow.", "With spin–orbit coupling a gap in r²SCAN+rVV10 is usually too narrow, so it needn't be nearer the real one than the gap without."], "structure": {"cell": {"a": 9.911, "c": 9.913}, "sites": [["Sr", "8g", 0.0721, 0.328, 0.9507], ["Sr", "8g", 0.0756, 0.1824, 0.3136], ["Au", "2a", 0, 0, 0], ["Sb", "2c", 0, 0.5, 0.25], ["Sb", "8g", 0.1309, 0.2505, 0.6319]], "relaxed_in": "r²SCAN+rVV10", "starting_structure": "a guess, made by putting other elements into another crystal's structure, and relaxing or resizing it with learned potentials"}, "values": {"sites": {"Sb1": {"isomer_shift_mm_per_s": 1.46, "quadrupole_coupling_mm_per_s": -2.53, "Vzz_1e21_V_per_m2": 5.78, "asymmetry": 0, "Vzz_axis": "along c"}, "Sb2": {"isomer_shift_mm_per_s": 1.35, "quadrupole_coupling_mm_per_s": -3.91, "Vzz_1e21_V_per_m2": 8.92, "asymmetry": 0.83, "Vzz_axis": "at 80° to its shortest bond (to Sr)"}}, "mean_isomer_shift_mm_per_s": 1.37}, "ground_state": {"method": "r²SCAN+rVV10", "program": "dft", "energy_above_hull_meV_per_atom": 0, "magnetic_order": "none"}, "notes_on_the_results": {"notes": ["By Löwdin's projections, Sb1's valence shell holds 1.45 s and 4.02 p electrons, of which the p orbital along the axis of Vzz holds 1.32 electrons, and the two across it 1.35 each on average; Sb2's valence shell holds 1.46 s and 4.01 p electrons, of which the p orbital along the axis of Vzz holds 1.31 electrons, and the two across it 1.35 each on average. These counts move charge from anions to cations, so they compare only between sites with like neighbours, and to about 0.03 electron. In our tests an imbalance of under 0.2 electron followed the gradient poorly. In a few test crystals an s electron was worth about −19 mm/s of shift, and a p electron +1."]}, "run_times": {"this_property": ["r²SCAN+rVV10 single point with electric field gradients (14 atoms, 96 k-points): 16 s on 16 vCPUs (AMD EPYC).", "r²SCAN+rVV10 single point (14 atoms, 96 k-points): 16 s on 16 vCPUs (AMD EPYC).", "Together these used 8.5 vCPU-minutes."]}}